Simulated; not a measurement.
{"formula": "C4H4CaO6", "space_group": "C2/c", "property": "refractive index and optical absorption", "method": {"name": "r²SCAN+rVV10 by independent particles, moved to HSE06's gap, without excitons, local fields, phonons or spin–orbit coupling", "program": "dft", "known_error": "In our tests on 54 crystals with direct gaps over 1.2 eV, it missed the refractive index measured below the gap by 3% on average, while Abbe numbers were about a quarter too high, and absorption near the edge was often only half the measured."}, "notes": ["Local fields, which are strong in a molecule or a molecular ion, would lower the index most along its bonds, and can halve the birefringence, though they hardly changed a carbonate's.", "The onsets share the error of HSE06's gap. In our tests on 19 crystals other than halides to which it gave over 6 eV, HSE06 missed the measured gap, mostly an edge of absorption, by 0.65 eV on average, and was usually too narrow.", "Coordinates of k are in the reciprocal axes of the conventional cell.", "The remaining notes are on the crystal's structure and ground state.", "The gap in r²SCAN+rVV10 is typically 20 to 30% too narrow, by our tests."], "structure": {"cell": {"a": 17.462, "b": 7.839, "c": 9.404, "beta": 121.6}, "sites": [["Ca", "8f", 0.1249, 0.2308, 0.2989], ["H", "8f", 0.0745, 0.4044, 0.8511], ["H", "8f", 0.1313, 0.1044, 0.9347], ["H", "8f", 0.1549, 0.4186, 0.6509], ["H", "8f", 0.2298, 0.2237, 0.8866], ["C", "8f", 0.0262, 0.305, 0.5317], ["C", "8f", 0.1146, 0.351, 0.6906], ["C", "8f", 0.1656, 0.1863, 0.7763], ["C", "8f", 0.1886, 0.088, 0.6638], ["O", "8f", 0.0329, 0.2305, 0.419], ["O", "8f", 0.0482, 0.3393, 0.9859], ["O", "8f", 0.1048, 0.4605, 0.7988], ["O", "8f", 0.1152, 0.0805, 0.8193], ["O", "8f", 0.1695, 0.0676, 0.1419], ["O", "8f", 0.2261, 0.1683, 0.5999]], "relaxed_in": "r²SCAN+rVV10", "starting_structure": "a measured one from the Crystallography Open Database"}, "values": {"refractive_index_at_long_wavelengths": 1.64, "electronic_permittivity": 2.71, "refractive_index_at_589_nm": 1.66, "refractive_index_at_589_nm_by_polarisation": {"at 60° from a": 1.6, "along b": 1.66, "at 28° from c": 1.72}, "birefringence_at_long_wavelengths": 0.113, "birefringence_at_589_nm": 0.117, "abbe_number": 62, "onset_of_direct_absorption_at_1_per_μm_eV": 6.42, "onset_above_band_gap_eV": 0.11, "onset_of_direct_absorption_at_10_per_μm_eV": 6.88, "direct_absorption_at_589_nm_per_μm": 0, "efficiency_of_an_ideal_solar_cell_0.5_μm_thick_by_direct_absorption_percent": 0.0}, "ground_state": {"method": "r²SCAN+rVV10", "program": "dft", "energy_above_hull_meV_per_atom": 133, "magnetic_order": "none"}, "notes_on_the_results": {"notes": ["Every transition is moved up by 1.32 eV, which makes the least direct gap 6.37 eV, as in HSE06. The band gap in HSE06 is 6.31 eV, and without phonons nothing is absorbed between the two.", "The transition across r²SCAN+rVV10's least direct gap, at the zone-boundary point k = (1, 0, 0), is forbidden or nearly so: its Kane energy 2|p|²/m is under 0.01 eV. The first transition at that point whose mean Kane energy is 1 eV or more lies 1.68 eV higher.", "Some polarisation reaches 1 per μm at 6.41 eV, and at 6.69 eV all of them do, a spread of 0.28 eV. The first polarisation lies at 21° from a and the last at 47° from c, 85° apart.", "Up to 13 eV, the mean ε₂, smoothed by 0.1 eV, has peaks of 2.4 at 8.1 eV and 2.6 at 11.1 eV."]}, "run_times": {"this_property": ["HSE06 single point with band energies (60 atoms, 16 k-points, bands at 3 k-points): 43 s on 16 vCPUs (AMD EPYC).", "r²SCAN+rVV10 single point with independent-particle optics (60 atoms, 36 k-points, 290 bands, k·p interpolation between the k-points): 61 s on 16 vCPUs (AMD EPYC).", "r²SCAN+rVV10 single point with independent-particle optics (60 atoms, 36 k-points, 1 k-point for the optics, 115 empty bands): 35 s on 16 vCPUs (AMD EPYC).", "Together these used 37 vCPU-minutes."]}}